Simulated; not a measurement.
{"formula": "CaSb10O10S6", "space_group": "C2/c", "property": "point defect", "of": {"defect": "Sb vacancy", "site": ["Sb", "8f", 0.2261, 0.4095, 0.1324]}, "method": {"name": "HSE06 supercell at one k-point, with the atoms held where r²SCAN left them after a search in PBEsol, and corrected for its size", "program": "VASP 6.6.1, with our DFT code for the band gap and the permittivities, and pydefect 0.10.1 for the correction"}, "notes": ["At a charge of −1 or above, the vacancy's holes can bond the anions around it in many ways. So further starting structures brought those anions together, or moved one towards the empty site. The most promising new structures, if any, were also relaxed in r²SCAN, and count where it finds them clearly lower. A still lower one isn't ruled out.", "Only the nearest neighbours are listed, so longer bonds may be left out.", "The remaining notes are on the crystal's structure and ground state.", "The gap in r²SCAN is typically 20 to 30% too narrow, by our tests."], "caution": "Some of these results are doubtful; see the notes after them.", "values": {"host_band_gap_eV": 2.5, "stable_charges": null, "transition_levels": [{"charges": "+3/+1", "above_valence_band_eV": null, "below_conduction_band_eV": null}, {"charges": "+1/-1", "above_valence_band_eV": null, "below_conduction_band_eV": null}, {"charges": "-1/-3", "above_valence_band_eV": null, "below_conduction_band_eV": null}]}, "structure": {"cell": {"a": 25.599, "b": 5.721, "c": 17.142, "beta": 117.58}, "sites": [["Ca", "4e", 0, 0.0513, 0.25], ["Sb", "8f", 0.0484, 0.4932, 0.9096], ["Sb", "8f", 0.0601, 0.056, 0.0836], ["Sb", "8f", 0.097, 0.3885, 0.7501], ["Sb", "8f", 0.1638, 0.1131, 0.4503], ["Sb", "8f", 0.2261, 0.4095, 0.1324], ["O", "8f", 0.0242, 0.1698, 0.4815], ["O", "8f", 0.0298, 0.3844, 0.1796], ["O", "8f", 0.0438, 0.1439, 0.6637], ["O", "8f", 0.0615, 0.2808, 0.8251], ["O", "8f", 0.0824, 0.2451, 0.3717], ["S", "8f", 0.1723, 0.0722, 0.3119], ["S", "8f", 0.1751, 0.2533, 0.6417], ["S", "8f", 0.2043, 0.4836, 0.9742]], "relaxed_in": "r²SCAN", "starting_structure": "a measured one from the Crystallography Open Database"}, "ground_state": {"method": "r²SCAN", "program": "our DFT code", "energy_above_hull_meV_per_atom": 0, "magnetic_order": "none"}, "notes_on_the_results": {"notes": ["The perfect crystal gains by a distortion that a defect or a carrier set off in another calculation, so it is probably unstable at 0 K, and these numbers are for the undistorted form.", "Charges from +3 to −3 were calculated, in a supercell of 108 atoms whose images lie 11.4 Å apart. There, at one mean-value k-point, away from Γ, VASP relaxed 50 defect structures with PBEsol, and then, with r²SCAN, the best at each charge that the defect held. A relaxation stops, often at its first step in the second functional, once it is predicted to gain under 4 meV more in the first or 8 meV in the second, and that gain is counted. One that runs out of steps may have up to 50 meV left. The size correction (after Kumagai and Oba) uses a static permittivity taken as 15 to 26 by axis. In our DFT code's perturbation theory with r²SCAN a polar vibration is too near zero in frequency to fix the permittivity, and that vibration is taken as real and very soft. Of three sites it is on the one that is lowest at a charge of −3, by 0.70 and 0.89 eV in PBEsol. Its other charges were started only there, and on another site its levels may differ. Of the five sites that Sb has, only three were calculated.", "VASP then ran HSE06 on six of the defect's structures and on the perfect cell, with the atoms held. Those are the states that were stable in r²SCAN or might become so, and the hybrid hasn't tested any other charge. The valence-band top is the perfect cell's highest level, moved by r²SCAN's step from its k-point to the true top, and the gap of 2.5 eV is HSE06's by our DFT code. These values leave out spin–orbit coupling, which narrows the ground state's gap by 0.04 eV.", "As the Fermi level rises through the gap, the defect's charge seems to go from +3 to +1, then −1, then −3. (+3/+1) isn't settled, and came out 0.59 eV above the valence-band top and 1.91 eV below the conduction-band bottom. It takes more than one electron at once (negative U), and there the charge +2 lies 0.29 eV higher. (+1/−1) isn't settled, and came out 1.17 eV above the valence-band top and 1.33 eV below the conduction-band bottom. It takes more than one electron at once (negative U), and there the charge 0 lies 0.37 eV higher. (−1/−3) isn't settled: at a charge of −2, the search for a trapped hole found only one that has at most a quarter of its orbital on any one atom, and whose depth this method can't give. Such a carrier can still be a small polaron that one atom shares with its neighbours. By r²SCAN or r²SCAN+rVV10, with the self-interaction taken out, most that we examined had over two thirds of their orbital on seven atoms. Whatever that state's energy, the charges −1 and −3 cross 1.38 eV above the valence-band top and 1.13 eV below the conduction-band bottom. The charge of −1 may not be stable at all, since the state at a charge of −2 may lie lower.", "Counting from the valence-band top, the study from r²SCAN's energies, in the same gap, has (+3/+1) at 0.48 eV; (+1/−1) at 1.07 eV; (−1/−3) unsettled at 1.30 eV. Not all of that study's levels are settled.", "At a charge of −3, one Sb atom nearby moves 1.2 Å towards the site, and then has 3 S at 2.42 to 2.49 Å. At a charge of −1, one S atom nearby moves 1.7 Å, and then has 1 S at 2.08 Å. At a charge of +1, one S atom nearby moves 2.2 Å, into the empty site, and then has 2 S at 2.07 Å. At a charge of +3, one S atom nearby moves 1.8 Å, and then has 2 S at 2.04 to 2.09 Å, while 2 other S atoms move 1.4 to 1.5 Å, and 4 atoms have between them formed 3 S–S bonds of 2.04 to 2.09 Å.", "HSE06 often makes so wide a gap too narrow, by a few tenths of an eV or, in the widest, by over 2 eV, so levels may lie further from one edge or both than is given, and one just inside the true gap may be missed."], "on_the_method": {"known_error": "This sort of defect wasn't checked systematically, but donors' levels deeper than 0.1 eV were 0.3 eV from measured ones on average, and anion vacancies' 0.5 eV."}}, "run_times": {"this_property": ["Our DFT code, HSE06 single point with band energies (54 atoms, 5 k-points, bands at 4 k-points): 12 min on 32 vCPUs (AMD EPYC).", "Our DFT code, r²SCAN single point with band energies (54 atoms, 24 k-points, bands at 4 k-points): 27 s on 16 vCPUs (AMD EPYC).", "Our DFT code, r²SCAN DFPT Γ-point phonons, permittivity and Born charges with their ground state (54 atoms, 24 k-points, further k-points of its own for the field's response): 15 min on 16 vCPUs (AMD EPYC).", "Our DFT code, r²SCAN DFPT Γ-point phonons with their ground state (54 atoms, 60 k-points): 40 min on 16 vCPUs (AMD EPYC).", "pydefect, finite-size charge corrections, 73 runs: 2 to 16 s each on 4 vCPUs, summing to 4.3 min.", "Its runs, timed or not, include those on the perfect crystal, and the semilocal search for the defect's structures."]}}